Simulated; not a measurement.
{"formula": "Sc3Mg2In", "space_group": "P-3m1", "property": "dilute substitutional solute", "of": {"solute": "Y"}, "method": {"name": "r²SCAN supercell, relaxed in a fixed cell and corrected for its strain", "program": "dft", "known_error": "In pure non-magnetic metals, plain r²SCAN missed 22 measured heats of solution by 0.13 eV on average and up to 0.5, 32 changes of volume by 0.6 Å³ and up to 3.8, with transition metals' the worst, and 18 bindings with a vacancy by 0.07 eV and up to 0.2, and all three heats at saturation were 0.3 to 0.7 eV too high; no compound was checked; no magnet was checked in this functional."}, "notes": ["One atom of Y took the place of one of Sc or Mg or In in an antiferromagnetic supercell of 48 atoms that repeats every 10.0 Å, and the atoms were relaxed in the fixed cell. Each of four unlike sites was calculated.", "An element's sites are numbered in the order in which the structure lists them."], "caution": "The crystal's structure or ground state is in some doubt; see the notes after the results.", "structure": {"cell": {"a": 5.041, "c": 6.185}, "sites": [["Sc", "1a", 0, 0, 0], ["Sc", "2d", "1/3", "2/3", 0.3343], ["Mg", "2d", "1/3", "2/3", 0.8443], ["In", "1b", 0, 0, 0.5]], "relaxed_in": "r²SCAN", "starting_structure": "a guess, made by putting other elements into another crystal's structure, and relaxing or resizing it with learned potentials"}, "values": {"replaces": "Sc", "site": ["Sc", "2d", "1/3", "2/3", 0.3343], "heat_of_solution_from_its_element_eV": -0.15, "chemical_potential_of_the_replaced_atom_for_that_heat_from_its_element_eV": -0.1, "heat_of_solution_at_saturation_eV": 0.23, "change_of_volume_Å3_per_solute_atom": 8.7}, "ground_state": {"method": "r²SCAN", "program": "dft", "energy_above_hull_meV_per_atom": 6, "magnetic_order": "antiferromagnetic", "kind_of_order_is_decided_in_this_method": false}, "notes_on_the_results": {"notes": ["Its heat of solution on Sc2 is −0.15 eV, counted from hcp Y (space group P6_3/mmc, ferromagnetic in r²SCAN, unlike the real metal; the moments lower that metal by about 40 meV per Y atom), so dissolving it gives off heat. That is for the growth of the host that favours the solute most, with a chemical potential, counted from the element at 0 K, of −0.10 eV for Sc, in equilibrium with solid Sc₃In from the Materials Project and solid Sc₂In from the Materials Project. The heat would be −0.07 eV on Sc1, 0.94 eV on Mg and 1.11 eV on In, in the growth that favours each. At saturation the heat on Sc2 is 0.23 eV, with chemical potentials, counted from the elements at 0 K, of −0.37 eV for Y and −0.10 eV for Sc, in equilibrium with solid Sc₃In from the Materials Project, solid Sc₂In from the Materials Project, solid ScMg₃ from the Materials Project and solid Y₂Mg₇ (structure by analogy). That heat depends on how stable solid Y₂Mg₇ really is, for which only a predicted structure was used. The higher the heat at saturation, the less dissolves.", "With the Y on Sc2, relaxing moves the nearest atoms: 5 Mg by 0.06 Å outwards; 3 In by 0.07 Å outwards; 6 Sc by 0.02 Å outwards. The Y stays on the site, and as nearest neighbours has 5 Mg at 3.09 to 3.20 Å, 3 In at 3.16 Å and 6 Sc at 3.55 to 3.62 Å. By the cell's stress and the host's bulk modulus, each atom of Y would swell the crystal by 8.7 Å³, or 38% of a mean atom's volume. The Y has next to no moment.", "On Sc1 the Y would change the volume by +8.9 Å³, has next to no moment, and has 6 Mg at 3.13 Å, 2 In at 3.16 Å and 6 Sc at 3.57 to 3.62 Å. On Mg it would change the volume by +13.8 Å³, has a moment of 0.40 μB, and has 8 Sc at 3.09 to 3.22 Å, 3 In at 3.41 to 3.51 Å and 3 Mg at 3.56 Å. On In it would change the volume by +18.5 Å³, has a moment of 0.37 μB, and has 8 Sc at 3.11 to 3.21 Å and 6 Mg at 3.49 to 3.67 Å.", "No site between the atoms was calculated. Each cell was relaxed again after the Y had been pushed 0.3 Å off its place, so that no symmetry could hold it. That lowered the cell's energy by 0.03 eV for the lone Y on Sc2, and the results above are for that form. A lower form may still have been missed. Zero-point motion and the entropy of vibrations are left out.", "The remaining notes are on the crystal's structure and ground state.", "Learned potentials relaxed some other structures of this formula and put them higher, and DFT didn't calculate them, so one may still be lower.", "The magnetic order is undecided, since the lowest states are too close to rank with confidence. DFT often gives a metal weak moments that the real one lacks, so this one's may not be real.", "In its magnetic order, a distortion strains the crystal by up to 1.1%, which is averaged out in the structure that is given."]}, "run_times": {"this_property": ["Choice of a supercell: 2 s on 16 vCPUs (AMD EPYC).", "r²SCAN single point, 8 runs (spin-polarised): from 29 s (12 atoms, 576 k-points) to 31 min (48 atoms, 144 k-points) on 16 vCPUs (Intel Xeon), summing to 99 min.", "r²SCAN relaxation in a fixed cell, 13 runs (48 atoms, 18 k-points, spin-polarised): from 2.1 min (3 steps) to 10 min (7 steps) on 16 vCPUs (Intel Xeon), summing to 74 min.", "Together these used 46 vCPU-hours.", "Its runs, timed or not, include those on the perfect crystal, but not any shared ones behind its elements' energies and its competing phases."]}}